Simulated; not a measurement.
{"formula": "FeH2P2O7", "space_group": "C2/c", "property": "band gap", "method": {"name": "HSE06, without phonons or spin–orbit coupling", "program": "dft", "known_error": "In our tests on 44 magnetic insulators of 3d metals, HSE06 missed the measured gap, mostly an edge of absorption, by 0.7 eV on average, and was usually too wide."}, "notes": ["Whether the gap is direct is judged in the zone of the magnetic cell, which is twice as large as the crystal's primitive cell and folds its bands.", "Excitations within a partly filled d shell can absorb light far below this gap.", "The remaining notes are on the crystal's structure and ground state.", "r²SCAN+U can choose the wrong magnetic order, or give one to a crystal that really has none."], "values": {"band_gap_eV": 4.33, "gap_type": "direct", "least_direct_gap_eV": 4.33, "sizes_of_the_largest_moments_within_atomic_spheres_μB": {"Fe": 3.43}}, "structure": {"cell": {"a": 7.083, "b": 7.772, "c": 9.314, "beta": 101.14}, "sites": [["Fe", "4a", 0, 0, 0], ["H", "8f", 0.1978, 0.2974, 0.1388], ["P", "8f", 0.1697, 0.3739, 0.6865], ["O", "4e", 0, 0.5341, 0.25], ["O", "8f", 0.0955, 0.216, 0.6046], ["O", "8f", 0.177, 0.1758, 0.1725], ["O", "8f", 0.2486, 0.0138, 0.8945]], "relaxed_in": "r²SCAN+U (U = 2.5 eV on Fe)", "starting_structure": "a guess, made by putting other elements into another crystal's structure, and relaxing or resizing it with learned potentials"}, "ground_state": {"method": "r²SCAN+U", "program": "dft", "energy_above_hull_meV_per_atom": 0, "band_gap_eV": 3.64, "magnetic_order": "antiferromagnetic"}, "run_times": {"this_property": ["HSE06 single point with band energies (48 atoms, 12 k-points, bands at 6 k-points, spin-polarised): 90 s on 16 vCPUs (Intel Xeon)."]}}